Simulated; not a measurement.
{"formula": "Pb2V2O5(SeO3)2", "space_group": "P-1", "property": "the band gap in LAK, TASK, mTASK or HLE17, semilocal stand-ins for a hybrid", "method": {"name": "a meta-GGA made for gaps, starting from the crystal as relaxed in r²SCAN", "program": "VASP 6.6.1", "settings": {"functional": "mTASK"}, "run_in": "mTASK", "in_general": "Each meta-GGA is self-consistent on the ground state's structure and magnetic order, without spin–orbit coupling. Against measured gaps, our mean signed errors for s–p semiconductors and for insulators over 4.5 eV were: TASK +0.1 and −0.5 eV, mTASK +0.4 and +0.5, LAK −0.2 and −2.4, HLE17 −0.3 and −1.7, and r²SCAN −0.6 and −2.5. All were low for oxides with empty d shells, and TASK averaged −0.7 in oxides and fluorides. VASP gives the levels, and our own scripts find the band edges. Any check in GPAW calls Libxc through a wrapper of our own for LAK and HLE17, and makes some of its PAW files afresh.", "caveats": ["With Tl, Pb or Bi, mTASK's gaps lay 1.0 eV over the measured ones on average in our six tests, partly for want of spin–orbit coupling."]}, "notes": ["With Tl, Pb or Bi, mTASK's gaps lay 1.0 eV over the measured ones on average in our six tests, partly for want of spin–orbit coupling."], "structure": {"cell": {"a": 6.864, "b": 7.191, "c": 9.865, "alpha": 96.62, "beta": 93.55, "gamma": 95.54}, "sites": [["Pb", "2i", 0.1308, 0.4494, 0.2516], ["Pb", "2i", 0.1761, 0.1435, 0.8937], ["V", "2i", 0.333, 0.9433, 0.2474], ["V", "2i", 0.3403, 0.8387, 0.5507], ["Se", "2i", 0.3347, 0.661, 0.9525], ["Se", "2i", 0.3407, 0.4032, 0.5993], ["O", "2i", 0.119, 0.75, 0.9224], ["O", "2i", 0.1204, 0.7327, 0.532], ["O", "2i", 0.1345, 0.7827, 0.2253], ["O", "2i", 0.23, 0.3945, 0.7458], ["O", "2i", 0.2575, 0.1216, 0.1764], ["O", "2i", 0.2659, 0.471, 0.0364], ["O", "2i", 0.3328, 0.0226, 0.4328], ["O", "2i", 0.3666, 0.9745, 0.7078], ["O", "2i", 0.4472, 0.7008, 0.3709], ["O", "2i", 0.4512, 0.819, 0.0893], ["O", "2i", 0.4609, 0.6306, 0.6261]], "relaxed_in": "r²SCAN", "starting_structure": "a measured one from the Crystallography Open Database"}, "values": {"band_gap_in_mTASK_in_eV": 3.1, "excess_of_the_least_direct_gap_over_the_band_gap_in_mTASK_in_eV": 0.02}, "notes_on_the_results": {"notes": ["Band gap in mTASK, by VASP, on the structure that r²SCAN gave: 3.10 eV, indirect, from a point near k = (0.42, 0.15, −0.46) to a point near k = (−0.47, 0.38, 0.41). At their nearest, the two edges' k-points lie 0.24 Å⁻¹ apart. The least direct gap is 3.12 eV, at a point near k = (0.45, 0.33, −0.56). Here k is in the reciprocal axes of the conventional cell.", "Band gap in r²SCAN itself, by our DFT code in the ground state: 2.65 eV, indirect, from a point near k = (0.34, 0.11, −0.43) to a point near k = (−0.44, 0.37, 0.36)."]}, "run_times": {"this_calculation": ["VASP, mTASK ground state and band-edge search (34 atoms, 24 k-points): 41 min on 16 vCPUs (AMD EPYC)."]}}